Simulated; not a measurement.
{"formula": "Na2ZnPH", "space_group": "P2_1/m", "property": "Bader charges", "method": {"name": "r²SCAN, with Bader's analysis of the density", "program": "our DFT code", "known_error": "In our tests on over 100 crystals, our DFT code's and VASP's mean charges of an element differed by 0.01 e in the median, and by about 0.3 e at most, in perchlorates, where our DFT code's match a calculation with all the electrons."}, "notes": ["A Bader charge is not an oxidation state: in a salt it's usually smaller, and in an alloy it also counts how the atoms share the space.", "Our own script averages the atoms' charges, and gives any maximum of the density on a bond between two like atoms of a non-metal or metalloid to those atoms.", "The remaining notes are on the crystal's structure and ground state.", "The gap in r²SCAN is typically 20 to 30% too narrow, by our tests."], "structure": {"cell": {"a": 6.254, "b": 4.001, "c": 7.098, "beta": 107.52}, "sites": [["Na", "2e", 0.1117, 0.25, 0.3771], ["Na", "2e", 0.2639, 0.25, 0.9544], ["Zn", "2e", 0.5717, 0.25, 0.668], ["P", "2e", 0.6369, 0.25, 0.3227], ["H", "2e", 0.8398, 0.25, 0.8301]], "relaxed_in": "r²SCAN", "starting_structure": "a calculated one from the Alexandria database"}, "values": {"mean_charges_e": {"Na": 0.83, "Zn": 0.53, "P": -1.55, "H": -0.64}, "mean_basin_volumes_Å3": {"Na": 9.8, "Zn": 14.8, "P": 35.1, "H": 15.1}}, "ground_state": {"method": "r²SCAN", "program": "our DFT code", "energy_above_hull_meV_per_atom": 17, "magnetic_order": "none"}, "run_times": {"this_property": ["Our DFT code, r²SCAN single point with Bader charges (10 atoms, 240 k-points): 30 s on 4 vCPUs (Intel Xeon)."]}}